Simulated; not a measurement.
{"formula": "Sr4Ti5Si4O22", "space_group": "C2/m", "property": "spin–orbit splittings at the band edges", "method": {"name": "r²SCAN with spin–orbit coupling", "program": "dft", "known_error": "In our tests on 11 semiconductors with no atom heavier than tellurium, r²SCAN's split-off energies were typically 5% under the measured ones (in Carrier and Wei, arXiv:cond-mat/0403409), while its gaps are usually too narrow, and its spin splittings have had only one test against measurement (Sakano et al., arXiv:1205.3005)."}, "notes": ["The bands, and so the gap, were made self-consistent with spin–orbit coupling, with no atom moved.", "The crystal has an inversion, which with time reversal keeps every level twofold, so no band's spins are split.", "Coordinates of k are in the reciprocal axes of the conventional cell.", "The remaining notes are on the crystal's structure and ground state.", "The gap in r²SCAN is typically 20 to 30% too narrow, by our tests."], "structure": {"cell": {"a": 13.962, "b": 5.631, "c": 11.887, "beta": 114.35}, "sites": [["Sr", "4i", 0.265, 0, 0.233], ["Sr", "4i", 0.4538, 0, 0.7604], ["Ti", "2a", 0, 0, 0], ["Ti", "4h", 0, 0.2574, 0.5], ["Ti", "4i", 0.2265, 0, 0.4995], ["Si", "4i", 0.0943, 0, 0.7701], ["Si", "4i", 0.3427, 0, 0.9534], ["O", "4i", 0.0302, 0, 0.8563], ["O", "4i", 0.0951, 0, 0.5004], ["O", "4i", 0.2215, 0, 0.8449], ["O", "4i", 0.3534, 0, 0.0905], ["O", "4i", 0.4075, 0, 0.5006], ["O", "8j", 0.0635, 0.2348, 0.6819], ["O", "8j", 0.1055, 0.2604, 0.0814], ["O", "8j", 0.2083, 0.2499, 0.3819]], "relaxed_in": "r²SCAN", "starting_structure": "a measured one from the Crystallography Open Database"}, "values": {"r²SCAN_gap_without_the_coupling_eV": 2.42, "r²SCAN_gap_with_the_coupling_eV": 2.42, "valence_top_at": "zone-boundary point k = (0, 0, 0.5)", "conduction_bottom_at": "zone-boundary point k = (0, 0, 0.5)", "valence_spin_splitting_meV": 0, "valence_spin_splitting_coefficient_α_eV_Å": 0, "conduction_spin_splitting_meV": 0, "conduction_spin_splitting_coefficient_α_eV_Å": 0}, "ground_state": {"method": "r²SCAN", "program": "dft", "energy_above_hull_meV_per_atom": 0, "magnetic_order": "none"}, "notes_on_the_results": {"notes": ["Without the coupling, neither edge is a threefold level that lies clear of the other bands, so no split-off energy is given."]}, "run_times": {"this_property": ["r²SCAN+SOC single point with band energies (35 atoms, 24 k-points, with a search for the band edges over many further k-points): 31 s on 16 vCPUs (AMD EPYC)."]}}